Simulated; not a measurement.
{"material": "amorphous SiO₂/largely crystalline HfO₂ with an oxide layer of 75% Cs and 25% Pb", "family": "dipole layers between amorphous silica and largely crystalline hafnia", "design": {"dopant": "Cs", "codopant": "Pb", "share": 25}, "added_cations_1e14_per_cm2": {"Cs": 5.44, "Pb": 1.81}, "method": "Learned potentials made this structure. NEP89 quenched the two films, and PET-MAD relaxed them, and then, with every mass set to 25 u, melted the middle of the stack at 5000 K, held it at 3200 K for 4.5 ps, cooled it to 1400 K in 9 ps and then to 100 K, and relaxed it. r²SCAN at 500 eV (PAW, Γ point, dipole correction) then relaxed it for up to 12 steps, towards 0.12 eV/Å. Atoms tagged 0 stayed where the potentials put them, and those tagged 2 moved as one body. The undoped stacks' and crystalline oxides' values were calculated beforehand in the DFT code, with the same PAW files. A threshold shift is the vacuum step of a blank, which is the same stack with a layer of HfO₂, less this stack's.", "check_against_measurements": "This method missed its check: for six elements, differences between mean shifts were 0.32 V off, where 0.25 was allowed and predicting no change gives 0.44. That supports a large change's direction, and not its size. The other quantities are unchecked. No measured shift was compared for Cs. No measured shift was compared for Pb.", "limits": "There is no silicon channel, gate metal or fixed charge, and the layer was put at the interface by hand. The potentials have no explicit long-range electrostatics. PET-MAD's energies favour large dipoles more than r²SCAN's do, so it probably exaggerates differences between layers. The slab's free faces can set its gap. The melt's height is fixed by an assumed volume for each oxide, which the added thickness mostly repeats.", "note": "This is one small glass. Its step scatters from glass to glass by 0.6 to 1.2 V, depending on the layer, so only the mean of many is a prediction. A state's shares are as the DFT code divides it among the atoms, and another division would give other shares.", "zero_of_the_shifts": "The blank only adds HfO₂ to HfO₂, which should shift nothing, yet its vacuum step lies 0.26 ± 0.05 V from that of the stack with no layer, for an unknown cause. So the zero of these shifts is unsure by about that much, and those from the blank were mostly more negative than the measured ones.", "threshold_shift_of_all_cells_V": {"mean": -2.036, "standard_error": 0.105, "cells": 127, "mean_from_the_stack_with_no_layer": -1.767}, "r2SCAN": {"vacuum_step_hafnia_less_silica_eV": 0.323, "slab_gap_eV": 3.167, "highest_filled_state_shares": {"O": 0.92, "Si": 0.0, "Hf": 0.05, "Cs": 0.03, "Pb": 0.0}, "lowest_empty_state_shares": {"O": 0.37, "Si": 0.01, "Hf": 0.04, "Cs": 0.07, "Pb": 0.51}, "threshold_shift_V": -1.867, "largest_force_left_eV_per_angstrom": 0.343, "dopants": {"Cs": {"effective_coordination_number": 4.47, "oxygen_bond_angstrom": 2.994, "share_of_its_oxygens_on_Si": 0.47, "share_of_its_oxygens_on_Hf": 0.53}, "Pb": {"effective_coordination_number": 2.97, "oxygen_bond_angstrom": 2.226, "share_of_its_oxygens_on_Si": 0.4, "share_of_its_oxygens_on_Hf": 0.6}}, "Si_O_Si_bridges": 46, "oxygens_on_one_Si": 4, "O_O_bonds": 0}, "structure_from_the_learned_potentials": {"cell_angstrom": [10.5, 10.5, 30.0], "elements": "O Si Si Si O O O Si O O O O O O O Si O O Si Si O O Si O O Si O O Si O Si O Si O Si O O O Si O O O O O Si Si O O O Si O O O O Si O O Si O O O O O Si O Si O Si Si Si O O O O O Hf O Hf O O Hf Hf Hf Hf Hf O O O Hf O O O O Hf O Hf O O O O O O O O O O O O O Hf O Hf Hf O Hf Hf O O O O Hf Hf O O O Hf O O Hf O Hf Hf Hf O O O Hf O O O O Hf O O O Cs O Cs O Cs O Pb Pb O Cs Cs Cs", "tags": "1110101001101010110001001000111010000111111011110110101010000101001110101111211111112121212222212212122212221221222111112111222111222211221221211111111111111", "positions_angstrom": [[0.346, 7.366, 13.464], [5.919, 9.568, 10.07], [1.213, 7.326, 12.164], [6.634, 8.382, 7.347], [8.07, 1.411, 12.287], [3.826, 2.789, 8.662], [9.076, 9.454, 12.62], [9.465, 2.589, 8.114], [0.504, 2.255, 7.65], [5.458, 0.635, 10.214], [0.734, 7.79, 10.657], [0.215, 10.23, 7.608], [5.92, 5.774, 13.955], [9.564, 5.928, 5.927], [5.59, 2.034, 12.548], [0.152, 10.073, 5.973], [0.524, 3.289, 11.531], [7.082, 3.655, 11.097], [8.408, 1.641, 5.678], [4.251, 2.934, 7.122], [5.741, 6.997, 7.348], [4.047, 10.4, 12.346], [5.97, 5.375, 7.269], [7.142, 5.053, 6.206], [4.534, 8.726, 10.376], [5.689, 0.572, 5.94], [8.088, 7.968, 6.803], [10.138, 7.206, 8.238], [0.149, 1.896, 10.736], [8.71, 7.662, 10.491], [6.143, 4.746, 10.336], [8.391, 1.663, 7.312], [3.452, 3.399, 10.063], [6.766, 9.087, 8.789], [2.854, 0.858, 5.985], [1.548, 0.157, 5.313], [4.211, 0.313, 5.27], [1.265, 1.113, 9.822], [10.059, 7.046, 9.832], [7.593, 7.379, 12.893], [4.59, 4.393, 10.574], [9.628, 0.772, 14.48], [2.096, 4.234, 9.835], [4.683, 4.481, 6.823], [8.165, 8.457, 11.792], [3.995, 8.814, 11.914], [4.977, 7.917, 12.851], [9.424, 2.252, 9.715], [3.076, 2.492, 6.06], [7.099, 2.698, 12.448], [6.885, 9.316, 11.329], [6.43, 4.784, 8.705], [10.219, 5.455, 10.2], [9.149, 4.119, 7.718], [6.079, 6.734, 12.687], [2.651, 0.53, 7.596], [2.555, 8.262, 12.304], [9.586, 7.378, 6.704], [9.504, 0.503, 5.279], [8.792, 3.213, 5.279], [6.974, 1.133, 5.089], [3.414, 2.173, 11.154], [6.045, 9.573, 6.434], [4.663, 1.19, 11.533], [5.433, 1.809, 6.976], [8.686, 4.574, 6.224], [0.025, 0.882, 11.963], [9.276, 0.534, 12.97], [0.982, 4.72, 10.899], [1.196, 0.878, 8.229], [6.208, 6.157, 11.163], [10.424, 8.464, 5.807], [8.49, 10.35, 21.158], [4.94, 5.11, 21.193], [1.458, 5.088, 20.898], [8.372, 6.495, 19.304], [10.191, 1.214, 23.096], [3.206, 3.955, 20.771], [8.548, 6.184, 17.256], [4.925, 2.592, 21.169], [4.886, 1.335, 19.301], [10.196, 3.968, 20.755], [10.191, 9.115, 20.745], [6.757, 9.202, 20.708], [6.691, 4.993, 24.484], [1.382, 6.433, 17.345], [4.942, 8.945, 24.849], [6.997, 10.492, 19.084], [4.942, 7.577, 23.378], [8.423, 7.814, 21.154], [3.187, 3.742, 22.899], [6.691, 6.461, 23.09], [10.194, 3.742, 22.902], [10.19, 4.991, 24.487], [3.189, 1.213, 23.093], [8.48, 1.241, 19.74], [4.938, 3.696, 24.849], [1.444, 8.942, 24.85], [10.244, 5.252, 19.133], [10.19, 6.461, 23.094], [3.104, 2.598, 19.252], [1.443, 3.695, 24.861], [1.44, 0.884, 24.911], [8.441, 0.888, 24.91], [3.305, 7.838, 19.241], [8.437, 6.14, 24.908], [6.698, 3.74, 22.901], [4.942, 0.886, 24.903], [6.786, 2.523, 19.297], [4.942, 2.327, 23.378], [6.698, 8.99, 22.895], [1.419, 1.262, 19.689], [1.44, 7.576, 23.376], [1.44, 6.138, 24.908], [8.442, 7.578, 23.376], [1.516, 6.558, 19.387], [7.503, 3.469, 13.787], [6.621, 7.781, 19.217], [1.426, 2.57, 21.256], [3.345, 5.339, 19.198], [10.191, 10.238, 24.482], [3.192, 9.236, 20.724], [1.419, 10.348, 21.097], [6.489, 5.282, 19.16], [3.193, 6.462, 23.094], [6.693, 10.242, 24.48], [10.193, 8.991, 22.894], [3.026, 0.091, 19.146], [6.665, 3.926, 20.753], [8.424, 5.074, 20.817], [1.44, 2.329, 23.385], [8.443, 2.331, 23.383], [3.19, 10.238, 24.48], [8.446, 3.696, 24.86], [10.196, 0.072, 19.189], [8.463, 2.589, 21.28], [3.19, 4.991, 24.485], [6.695, 1.213, 23.091], [5.012, 1.337, 17.378], [4.943, 6.138, 24.911], [8.444, 8.945, 24.852], [4.948, 6.522, 19.775], [3.19, 8.99, 22.893], [4.959, 7.857, 21.285], [1.687, 5.718, 11.963], [5.149, 9.154, 16.918], [1.458, 7.832, 21.149], [2.866, 6.63, 14.926], [4.986, 10.295, 20.728], [1.96, 1.701, 14.054], [10.157, 7.77, 19.234], [8.094, 5.481, 14.498], [10.37, 4.918, 16.999], [10.181, 2.553, 19.269], [10.015, 8.744, 16.304], [4.715, 4.039, 16.931], [7.742, 1.879, 16.297]]}, "structure_after_r2SCAN": {"cell_angstrom": [10.5, 10.5, 30.0], "elements": "O Si Si Si O O O Si O O O O O O O Si O O Si Si O O Si O O Si O O Si O Si O Si O Si O O O Si O O O O O Si Si O O O Si O O O O Si O O Si O O O O O Si O Si O Si Si Si O O O O O Hf O Hf O O Hf Hf Hf Hf Hf O O O Hf O O O O Hf O Hf O O O O O O O O O O O O O Hf O Hf Hf O Hf Hf O O O O Hf Hf O O O Hf O O Hf O Hf Hf Hf O O O Hf O O O O Hf O O O Cs O Cs O Cs O Pb Pb O Cs Cs Cs", "tags": "1110101001101010110001001000111010000111111011110110101010000101001110101111211111112121212222212212122212221221222111112111222111222211221221211111111111111", "positions_angstrom": [[0.482, 7.548, 13.535], [5.871, 9.541, 10.032], [1.18, 7.355, 12.161], [6.634, 8.382, 7.347], [8.064, 1.262, 12.12], [3.826, 2.789, 8.662], [9.23, 9.392, 12.119], [9.465, 2.589, 8.114], [0.504, 2.255, 7.65], [5.361, 0.587, 10.119], [0.595, 7.767, 10.686], [0.215, 10.23, 7.608], [6.068, 5.693, 13.96], [9.564, 5.928, 5.927], [5.569, 1.894, 12.479], [0.152, 10.073, 5.973], [0.503, 3.299, 11.499], [7.078, 3.531, 11.049], [8.408, 1.641, 5.678], [4.251, 2.934, 7.122], [5.741, 6.997, 7.348], [4.058, 10.276, 12.261], [5.97, 5.375, 7.269], [7.142, 5.053, 6.206], [4.535, 8.62, 10.288], [5.689, 0.572, 5.94], [8.088, 7.968, 6.803], [10.138, 7.206, 8.238], [0.162, 1.884, 10.763], [8.556, 7.5, 10.368], [6.175, 4.684, 10.342], [8.391, 1.663, 7.312], [3.463, 3.387, 10.078], [6.766, 9.087, 8.789], [2.854, 0.858, 5.985], [1.548, 0.157, 5.313], [4.211, 0.313, 5.27], [1.252, 1.08, 9.823], [9.986, 6.99, 9.816], [7.6, 7.474, 12.886], [4.616, 4.36, 10.597], [9.415, 0.279, 14.37], [2.137, 4.271, 9.874], [4.683, 4.481, 6.823], [8.104, 8.399, 11.644], [4.03, 8.687, 11.836], [4.955, 7.75, 12.784], [9.443, 2.225, 9.708], [3.076, 2.492, 6.06], [7.08, 2.522, 12.363], [6.809, 9.296, 11.303], [6.43, 4.784, 8.705], [10.207, 5.405, 10.126], [9.149, 4.119, 7.718], [6.176, 6.661, 12.707], [2.651, 0.53, 7.596], [2.562, 8.208, 12.165], [9.586, 7.378, 6.704], [9.504, 0.503, 5.279], [8.792, 3.213, 5.279], [6.974, 1.133, 5.089], [3.383, 2.134, 11.124], [6.045, 9.573, 6.434], [4.595, 1.108, 11.474], [5.433, 1.809, 6.976], [8.686, 4.574, 6.224], [0.086, 0.946, 12.054], [9.256, 0.366, 12.815], [0.957, 4.716, 10.883], [1.196, 0.878, 8.229], [6.318, 6.062, 11.19], [10.424, 8.464, 5.807], [8.401, 8.954, 20.574], [4.867, 3.731, 20.582], [1.352, 3.705, 20.268], [8.292, 5.108, 18.77], [10.107, -0.181, 22.491], [3.118, 2.575, 20.184], [8.461, 4.878, 16.598], [4.799, 1.212, 20.552], [4.737, -0.028, 18.7], [10.095, 2.573, 20.161], [10.122, 7.724, 20.165], [6.67, 7.813, 20.1], [6.607, 3.598, 23.879], [1.348, 4.957, 16.762], [4.859, 7.55, 24.244], [6.991, 9.067, 18.446], [4.859, 6.182, 22.774], [8.342, 6.409, 20.525], [3.103, 2.347, 22.294], [6.607, 5.065, 22.485], [10.111, 2.347, 22.297], [10.107, 3.596, 23.882], [3.105, -0.182, 22.488], [8.4, -0.158, 19.161], [4.854, 2.3, 24.244], [1.36, 7.546, 24.245], [10.082, 3.866, 18.521], [10.106, 5.066, 22.489], [2.973, 1.224, 18.645], [1.359, 2.3, 24.256], [1.356, -0.511, 24.306], [8.357, -0.507, 24.305], [3.208, 6.439, 18.627], [8.354, 4.744, 24.303], [6.614, 2.345, 22.296], [4.858, -0.509, 24.298], [6.672, 1.082, 18.766], [4.858, 0.932, 22.773], [6.615, 7.595, 22.29], [1.321, -0.127, 19.137], [1.357, 6.181, 22.771], [1.356, 4.743, 24.303], [8.358, 6.183, 22.771], [1.441, 5.171, 18.801], [7.43, 3.183, 13.763], [6.545, 6.389, 18.611], [1.336, 1.2, 20.662], [3.268, 3.942, 18.607], [10.107, 8.843, 23.877], [3.114, 7.836, 20.115], [1.346, 8.956, 20.531], [6.445, 3.878, 18.554], [3.109, 5.067, 22.489], [6.61, 8.846, 23.875], [10.109, 7.596, 22.29], [2.905, -1.295, 18.546], [6.575, 2.536, 20.165], [8.331, 3.699, 20.261], [1.356, 0.934, 22.78], [8.359, 0.936, 22.778], [3.106, 8.843, 23.875], [8.362, 2.301, 24.255], [10.129, -1.321, 18.63], [8.394, 1.211, 20.675], [3.106, 3.595, 23.88], [6.611, -0.183, 22.486], [4.833, 0.033, 16.782], [4.859, 4.743, 24.306], [8.361, 7.55, 24.247], [4.876, 5.127, 19.156], [3.106, 7.595, 22.288], [4.876, 6.471, 20.662], [1.552, 5.729, 11.99], [5.799, 7.929, 16.172], [1.384, 6.444, 20.542], [2.868, 5.947, 14.702], [4.911, 8.908, 20.076], [1.82, -0.314, 14.513], [10.093, 6.383, 18.637], [8.28, 5.108, 14.334], [10.314, 3.496, 16.406], [10.098, 1.167, 18.656], [9.692, 7.858, 16.068], [3.869, 2.627, 16.183], [7.319, 1.338, 15.961]]}, "run_times": ["melt and quench of 2 cells with the learned potential PET-MAD, 64 runs (157 atoms): 2,016 to 4,639 s each on 4 vCPUs (AMD EPYC, Intel Xeon).", "r²SCAN relaxation, 127 runs (157 atoms): 111 to 1,214 s each on 16 vCPUs (AMD EPYC, Intel Xeon).", "HSE06 single point, 4 runs (157 atoms): 427 to 659 s each on 16 vCPUs (AMD EPYC)."]}